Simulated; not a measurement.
{"formula": "Y2TeSe", "space_group": "R3m", "property": "band gap", "method": {"name": "HSE06, without phonons or spin–orbit coupling, but for the values that name the coupling", "program": "dft", "known_error": "In our tests HSE06 closed several narrow gaps, of up to 0.3 eV, and an optical one of 0.75 eV. A zero can also be false where the real crystal has a lower symmetry."}, "notes": ["The calculation keeps the crystal's symmetry, so it could miss a gap that needs orbitals or charges to order, or atoms to pair."], "caution": "The crystal's structure or ground state is in some doubt; see the notes after the results.", "values": {"band_gap_eV": 0.0, "band_gap_with_spin_orbit_eV": 0.0}, "structure": {"cell": {"a": 4.091, "c": 21.738}, "sites": [["Y", "3a", 0, 0, 0], ["Y", "3a", 0, 0, 0.1876], ["Te", "3a", 0, 0, 0.4261], ["Se", "3a", 0, 0, 0.5963]], "relaxed_in": "r²SCAN+rVV10", "starting_structure": "a calculated one from the Alexandria database"}, "ground_state": {"method": "r²SCAN+rVV10", "program": "dft", "energy_above_hull_meV_per_atom": 15, "band_gap_eV": 0.0, "band_gap_with_spin_orbit_eV": 0.0, "magnetic_order": "none"}, "notes_on_the_results": {"notes": ["The valence and conduction bands overlap, by at least 0.38 eV.", "When HSE06 is made self-consistent with spin–orbit coupling, any gap is still under 0.05 eV.", "The remaining notes are on the crystal's structure and ground state.", "The crystal lies 15 meV per atom above another structure of this formula, one built by analogy with a form of Y₂CTe, in space group P6_3/mmc."]}, "run_times": {"this_property": ["HSE06 single point with band energies (4 atoms, 196 k-points, bands at 6 k-points): 69 s on 16 vCPUs (AMD EPYC).", "HSE06+SOC single point with band energies (4 atoms, 196 k-points, bands at 1 k-point): 3.1 min on 16 vCPUs (AMD EPYC).", "Together these used 67 vCPU-minutes."]}}